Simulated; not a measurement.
{"formula": "Ba2CoSbO6", "space_group": "I4/mmm", "property": "Mössbauer parameters", "of": {"nucleus": "121Sb"}, "method": {"name": "r²SCAN", "program": "dft", "known_error": "In our tests its isomer shifts missed 16 measured ones by 0.5 mm/s on average, and its quadrupole couplings missed 83 measured ones of various elements, three of them Sb's, by 10% in the median."}, "notes": ["The parameters are for atoms at rest. Velocities are for the γ ray of 37.13 keV. They are calculated without the U, on the structure and in the magnetic order that r²SCAN+U gave. The coupling is eQVzz, for the ground level's tabulated quadrupole moment Q of −543 mb (Stone, IAEA, INDC(NDS)-0833, 2021).", "The hyperfine field rests on the calculated magnetic order, leaves out its orbital and dipolar parts, and isn't given as a value. At Sb in Pd₂MnSb it was 15% too large (Phys. Rev. C 13, OSTI 7362589).", "The isomer shift is against InSb, from the density at the nucleus by a straight line that is fitted to the measured shifts of 16 sites. In our tests that line put InSb itself at +0.47 mm/s, and not at zero. How well it ranks similar crystals hasn't been tested.", "Spin–orbit coupling is left out, which can move the gradients at and beside Sb. In our tests it moved some heavy elements' by next to nothing, and Bi's in Bi₂Se₃ by over half.", "The gradients are those of the magnetic state, whose order, uneven filling of the orbitals or slight distortion can give a site a gradient or an asymmetry that the structure's symmetry forbids.", "The remaining notes are on the crystal's structure and ground state.", "In our tests on oxides, the gap in r²SCAN with a U missed measured ones by 0.5 eV on average, and was about as often too wide as too narrow.", "r²SCAN+U can choose the wrong magnetic order, or give one to a crystal that really has none."], "caution": "The crystal's structure or ground state is in some doubt; see the notes after the results.", "values": {"sites": {"Sb": {"isomer_shift_mm_per_s": 7.58, "quadrupole_coupling_mm_per_s": -5.48, "Vzz_1e21_V_per_m2": 12.5, "asymmetry": 0, "Vzz_axis": "along c (towards a neighbouring O)", "contact_hyperfine_field_T": null}}}, "structure": {"cell": {"a": 5.831, "c": 7.86}, "sites": [["Ba", "4d", 0, 0.5, 0.25], ["Co", "2a", 0, 0, 0], ["Sb", "2b", 0, 0, 0.5], ["O", "4e", 0, 0, 0.2395], ["O", "8h", 0.2599, 0.2599, 0]], "relaxed_in": "r²SCAN+U (U = 2.3 eV on Co)", "starting_structure": "a calculated one from the Alexandria database"}, "ground_state": {"method": "r²SCAN+U", "program": "dft", "energy_above_hull_meV_per_atom": 10, "magnetic_order": "antiferromagnetic", "kind_of_order_is_decided_in_this_method": false}, "notes_on_the_results": {"notes": ["At Sb the calculation gives a contact hyperfine field of size 25.2 T.", "By Löwdin's projections, Sb's valence shell holds 0.95 s and 1.79 p electrons, of which the p orbital along the axis of Vzz holds 0.59 electrons, and the two across it 0.60 each on average. These counts move charge from anions to cations, so they compare only between sites with like neighbours, and to about 0.03 electron. In our tests an imbalance of under 0.2 electron followed the gradient poorly. In a few test crystals an s electron was worth about −19 mm/s of shift, and a p electron +1.", "The remaining notes are on the crystal's structure and ground state.", "The crystal lies 10 meV per atom above another structure of this formula, one built by analogy with a form of Ba₂CoIrO₆, in space group C2/m.", "The electrons with a U may settle in several states, and this is the lowest that a search found in this cell."]}, "run_times": {"this_property": ["r²SCAN single point (20 atoms, 36 k-points, spin-polarised): 38 s on 4 vCPUs (AMD EPYC).", "r²SCAN single point, 2 runs (20 atoms, 150 k-points, spin-polarised): 22 to 26 s each on 16 vCPUs (AMD EPYC).", "r²SCAN single point with electric field gradients (20 atoms, 150 k-points, spin-polarised): 19 s on 16 vCPUs (AMD EPYC).", "Together these used 20 vCPU-minutes."]}}